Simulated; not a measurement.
{"what": "The least recoil energy that knocks Ge off a surface, as in sputtering and in the ion step of plasma atomic layer etching", "surface": "bare Si₀.₅Ge₀.₅(100), with buckled dimers (p(2×2))", "kick": "It's given to the Ge atom, along the outward normal.", "series": "Other records change the material, its ending, the modifier, its coverage, the kicked atoms or the angle.", "method": "Born–Oppenheimer molecular dynamics in plane-wave PAW DFT, with r²SCAN in VASP, a cutoff of 400 eV and no dipole correction. It has a shifted 2×2 mesh, Gaussian smearing of 0.08 eV, whose free energy it follows, and the PAW files Ge, H and Si.", "search": "The kicked atoms are given one common velocity, and the rest start still, at 0 K. Velocity Verlet moves them on VASP's forces, with no thermostat and a time step that keeps each move under about 0.1 Å. As bonds stretch, the electrons are solved again from spin-polarised starts, and a lower state is taken. A trial near the threshold then goes back to about where that state became the lower. The energy that it still gains is added to the outward motion of the kicked atoms and their ligands. A trial ends once the leading atom has turned back, or has come clear, with whatever it carries, by 2.5 Å more than the covalent radii's sum and at least 4 Å, or by 0.8 Å less once it's over the whole slab and pulled by under 0.2 eV/Å. One that does neither in 1.6 ps or 700 steps, or that nears the slab's next image, counts as not leaving. One that is clear counts as leaving if it has energy to spare. That is its kinetic energy along the normal, less the binding that remains and the numerical drift of the total energy, of which a hot molecule, or one with atoms that weren't kicked, is charged only its rise's share. The binding comes from the slab and the fragment calculated apart, each neutral and as it stands. Kicks are tried until one that takes it off and one that doesn't lie within 6%. That assumes that a stronger kick never does less, which can fail where the atom runs into others or can take them with it. Where that seemed likely, a weaker kick was tried too.", "limits": "This is one site and one direction, and counts only the first flight. What leaves is taken to be neutral, and the electrons stay in their lowest state that was found. Their total spin is free to change, which a real flight may be too quick for, and would then cost more. There are no vibrations, which would spread the threshold, and no spin–orbit coupling, which would lower it for a heavy open-shell atom. It isn't the ion energy at which sputtering begins, since an ion passes on only part of its energy, and that has to be turned outwards.", "check_against_measurements": "Three thresholds in r²SCAN were checked against electron-beam damage. A threshold's largest part is the energy to free an atom, which was checked by 24 elements' cohesive energies, without zero-point or spin–orbit terms. In r²SCAN those are a mean of 0.36 eV (6%) off, and the differences between elements 0.51 eV (25%), of which 94% have the right sign. The three thresholds meet the marks that were set beforehand, and those differences miss theirs, of 20%. Neither check has a surface of this sort, so it's unchecked.", "slab": "Ge₂₈H₁₆Si₂₈, over 122 Å². The slab was cut from the bulk crystal, with 7 atomic layers and an H-capped back. The lowest 2 layers and their H are held. The alloy is one random arrangement, with each layer half Ge and every dimer Si–Ge, whereas Ge gathers at a real face. Its lattice is r²SCAN+rVV10's, from our DFT code. Its free atoms were relaxed in r²SCAN in VASP, to a largest force of 0.04 eV/Å.", "threshold_in_r²SCAN": {"eV": 9.31, "between_eV": [9.223, 9.73], "found": "where the spare energy vanishes, by interpolation", "the_Ge_leaves_just_above_it_as": "Ge", "ratio_to_the_frozen_removal_energy": 1.38}, "the_kicked_atoms": {"about": "In r²SCAN, before the kick. Bonds are judged by distance, up to 1.25 times the covalent radii's sum, but none is counted between a compound's cations, and only one for an H on a non-metal. Bader's charges scatter by about 0.1 e between like atoms, and divide a bond between the host's own atoms unreliably.", "kicked_mass_Da": 72.6, "depth_of_the_Ge_under_the_highest_atom_Å": 1.5, "bonds_to_the_rest_Å": {"Ge–Ge": [2.46, 2.52, 2.52], "Ge–Si": [2.37]}, "in_the_way": "Going straight, a kicked Ge would pass 2.04 Å from Ge 55. They're 2.52 Å apart at rest, and their covalent radii sum to 2.40. So it probably has to squeeze past, and the threshold may not be a measure of its bonds alone.", "Bader_charges_e": {"the_kicked_Ge": -0.13, "mean_of_the_atoms_that_hold_it": {"Ge": -0.07, "Si": 0.03}}, "the_slab's_gap_on_these_k_points_eV": 0.58}, "frozen_removal_energy": {"about": "The energy to take the kicked atoms far away with every atom frozen, theirs and the slab's, as single points on the r²SCAN structure. The slab and the free atoms are each neutral, and each the lowest that a few starting spins led to. The other methods start from r²SCAN's electronic states, and only rVV10 has long-range dispersion. Nothing relaxes, so it's more than a desorption energy.", "eV": {"r²SCAN": 6.74, "r²SCAN+rVV10": 6.91, "PBEsol": 6.86, "RPBE": 5.71, "HSE06": 6.87}, "the_methods": "agree that it costs energy", "spread_eV": 1.19, "spread_%_of_r²SCAN's": 17.7, "moments_in_r²SCAN_μB": {"free Ge": 2, "the slab that is left": 1.0}, "note": "A level of the slab's is partly filled, by the smearing or at only some k-points, so its moment isn't an isolated vacancy's."}, "trials_in_r²SCAN": [{"kick_eV": 9.223, "outcome": "Ge comes clear, but would fall back", "after_fs": 286, "steps_calculated": 89, "highest_rise_Å": 5.38, "kinetic_energy_along_the_normal_eV": 0.02, "binding_that_remains_eV": 0.12, "spare_eV": -0.12, "gained_by_changes_of_spin_state_eV": 0.02, "drift_of_the_total_energy_%_of_the_kick": 0.2}, {"kick_eV": 9.73, "outcome": "Ge leaves", "after_fs": 200, "steps_calculated": 69, "highest_rise_Å": 5.5, "kinetic_energy_along_the_normal_eV": 0.72, "binding_that_remains_eV": 0.12, "spare_eV": 0.59, "gained_by_changes_of_spin_state_eV": 0.03, "drift_of_the_total_energy_%_of_the_kick": 0.1}], "the_slowest_flight_that_left": {"about": "In r²SCAN, after the kick of 9.73 eV. The rise, the kinetic energy and the pull are along the normal, for the centre of mass of the kicked atoms with any ligands that hung on them, less any that have broken away. Their moment is that within the PAW spheres, which hold only part of it.", "columns": ["fs", "rise_Å", "kinetic_energy_eV", "the_cell's_potential_energy_eV", "pull_back_eV_per_Å", "moment_μB"], "rows": [[10.19, 0.51, 8.91, 0.8, 2.83, 0.0], [21.73, 1.04, 7.25, 2.11, 2.95, 0.0], [34.34, 1.57, 5.98, 2.68, 1.93, 0.0], [45.49, 2.0, 5.34, 3.06, 1.26, 0.14], [59.56, 2.51, 4.63, 3.76, 1.6, 0.07], [74.88, 3.02, 3.71, 4.63, 1.95, 0.18], [92.29, 3.53, 2.75, 5.52, 1.81, 0.45], [112.6, 4.03, 1.91, 6.43, 1.49, 0.58], [136.05, 4.51, 1.29, 7.36, 1.07, 0.67], [167.85, 5.04, 0.87, 7.87, 0.51, 0.72], [199.64, 5.5, 0.72, 7.62, 0.19, 0.75]], "hardest_pull_eV_per_Å": 3.23, "at_a_rise_of_Å": 0.78, "as_Ge_comes_clear": {"angle_from_the_normal_deg": 31, "kinetic_energy_of_its_sideways_motion_eV": 0.27, "kinetic_energy_of_the_slab_eV": 1.12, "largest_move_of_an_atom_of_the_slab_Å": 1.29}}, "least_energy_of_a_particle_that_could_give_the_kick": {"about": "By the kinematics of one elastic head-on collision, from the r²SCAN threshold. They hold only for one direct hit from behind the atom, as by an electron that has crossed a thin foil, and aren't thresholds for a plasma's ions.", "an_ion_eV": {"He": 47.0, "Ne": 13.7, "Ar": 10.2, "Kr": 9.35, "Xe": 10.1}, "an_electron_keV": 248.0}, "tests_of_the_method": {"The frozen removal energy in r²SCAN on a Γ-centred 3×3 mesh": {"eV": 6.76, "difference_eV": 0.02, "difference_%": 0.3}}, "structure": {"about": "In Å, with atoms counted from 0.", "cell": [[11.067, 0.0, 0.0], [0.0, 11.067, 0.0], [0.0, 0.0, 23.5]], "symbols": ["Si", "Si", "Ge", "Si", "Ge", "Si", "Ge", "Ge", "Ge", "Si", "Ge", "Si", "Si", "Si", "Ge", "Ge", "Si", "Ge", "Ge", "Si", "Ge", "Si", "Si", "Ge", "Si", "Ge", "Si", "Ge", "Si", "Ge", "Ge", "Si", "Ge", "Si", "Si", "Ge", "Si", "Ge", "Ge", "Si", "Ge", "Si", "Si", "Ge", "Ge", "Ge", "Si", "Si", "Si", "Ge", "Si", "Ge", "Si", "Ge", "Si", "Ge", "H", "H", "H", "H", "H", "H", "H", "H", "H", "H", "H", "H", "H", "H", "H", "H"], "positions": [[8.3, 5.533, 2.959], [0.0, 8.3, 2.959], [8.3, 0.0, 2.959], [0.0, 2.767, 2.959], [2.767, 5.533, 2.959], [5.533, 8.3, 2.959], [2.767, 0.0, 2.959], [5.533, 2.767, 2.959], [9.683, 4.15, 4.343], [1.383, 6.917, 4.343], [9.683, 9.683, 4.343], [1.383, 1.383, 4.343], [4.15, 4.15, 4.343], [6.917, 6.917, 4.343], [4.15, 9.683, 4.343], [6.917, 1.383, 4.343], [0.046, 5.525, 5.701], [2.772, 8.252, 5.74], [0.008, 0.031, 5.764], [2.709, 2.831, 5.668], [5.546, 5.516, 5.723], [8.239, 8.325, 5.682], [5.539, 11.062, 5.717], [8.35, 2.715, 5.787], [1.349, 4.144, 7.134], [4.185, 6.901, 7.229], [1.42, 9.68, 7.05], [4.092, 1.407, 6.981], [6.957, 4.139, 7.059], [9.64, 6.915, 6.971], [6.889, 9.685, 7.175], [9.735, 1.38, 7.242], [2.728, 5.491, 8.624], [5.54, 8.308, 8.645], [2.763, 11.052, 8.359], [5.539, 2.772, 8.406], [8.274, 5.542, 8.354], [11.055, 8.318, 8.389], [8.348, 11.049, 8.654], [0.043, 2.764, 8.575], [4.063, 3.987, 10.046], [7.016, 6.879, 9.853], [4.064, 9.745, 9.845], [6.992, 1.523, 10.035], [9.617, 4.204, 9.869], [1.455, 7.081, 10.019], [9.643, 9.507, 9.99], [1.479, 1.324, 9.836], [6.188, 4.841, 10.642], [8.656, 7.818, 11.494], [4.861, 0.705, 10.642], [7.906, 3.323, 11.544], [10.392, 6.308, 10.661], [2.402, 8.883, 11.497], [0.643, 10.357, 10.606], [3.112, 2.185, 11.531], [7.483, 4.721, 2.046], [9.133, 6.326, 2.044], [0.831, 9.102, 2.049], [10.237, 7.505, 2.044], [7.467, 10.225, 2.018], [9.121, 0.841, 2.006], [10.257, 1.954, 2.036], [0.807, 3.582, 2.037], [3.584, 6.371, 2.0], [1.93, 4.685, 2.029], [6.342, 9.119, 2.042], [4.724, 7.488, 2.036], [1.928, 10.234, 2.017], [3.598, 0.842, 2.015], [6.372, 3.599, 2.017], [4.704, 1.916, 2.021]], "held_atoms": [0, 1, 2, 3, 4, 5, 6, 7, 8, 9, 10, 11, 12, 13, 14, 15, 56, 57, 58, 59, 60, 61, 62, 63, 64, 65, 66, 67, 68, 69, 70, 71], "kicked_atoms": [40], "direction_of_the_kick": [0, 0, 1], "moves_of_over_0.2_Å_by_the_end_of_the_trial_at_9.73_eV": {"Ge 27": [0.14, 0.18, 0.29], "Si 28": [-0.12, -0.06, 0.22], "Ge 29": [-0.12, -0.05, 0.18], "Ge 32": [0.24, -0.15, 0.24], "Ge 35": [-0.18, 0.4, 0.71], "Si 36": [-0.14, -0.02, 0.21], "Si 39": [0.09, -0.1, 0.16], "Ge 40": [0.82, 1.37, 5.5], "Si 41": [-0.3, -0.2, 0.17], "Ge 43": [-0.02, -0.13, 0.2], "Si 46": [-0.14, -0.19, 0.08], "Si 47": [0.01, -0.23, 0.15], "Si 48": [-0.84, 0.15, 0.43], "Ge 49": [-0.26, -0.23, 0.03], "Si 50": [0.12, -0.2, 0.2], "Ge 51": [-0.26, 0.18, -0.07], "Si 54": [-0.09, -0.25, -0.03], "Ge 55": [-0.18, -1.12, 0.62]}}, "run_times": ["r²SCAN relaxation in VASP (72 atoms): 270 s on 32 vCPUs (AMD EPYC).", "single point in VASP (r²SCAN), 6 runs (71 to 72 atoms): 48 to 797 s each on 32 vCPUs (AMD EPYC, Intel Xeon).", "single points of a free atom or molecule in VASP, in several spin states (r²SCAN) (1 atoms): 32 s on 16 vCPUs (AMD EPYC).", "a leg of a r²SCAN trajectory in VASP, 4 runs (72 atoms): 1,703 to 4,559 s each on 32 vCPUs (Intel Xeon).", "single points in VASP (r²SCAN, r²SCAN+rVV10, PBEsol, RPBE), 2 runs (71 to 72 atoms): 174 to 272 s each on 32 vCPUs (AMD EPYC).", "single points of a free atom or molecule in VASP, in several spin states (r²SCAN, r²SCAN+rVV10, PBEsol, RPBE) (1 atoms): 58 s on 16 vCPUs (Intel Xeon).", "r²SCAN single point in VASP, with Bader's charges by critic2 (72 atoms): 80 s on 32 vCPUs (AMD EPYC).", "single points in VASP (r²SCAN, HSE06), 2 runs (71 to 72 atoms): 819 to 1,584 s each on 32 vCPUs (AMD EPYC).", "single points of a free atom or molecule in VASP, in several spin states (r²SCAN, HSE06) (1 atoms): 72 s on 16 vCPUs (AMD EPYC)."]}